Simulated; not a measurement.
{"formula": "Y3TaO7", "space_group": "C222_1", "property": "point defect", "of": {"defect": "Gd on Y's site", "site": ["Y", "4a", -0.0324, 0, 0]}, "method": {"name": "r²SCAN supercell at one k-point, searched from several starting structures in PBEsol, relaxed in VASP, given its energies by single points in our DFT code, corrected for its size, and set against HSE06's band edges, with the 4f electrons of Gd held in the core, as many as Gd³⁺ has, but only in VASP", "program": "VASP 6.6.1 for the supercells' structures, with our DFT code for their energies, our DFT code for the band edges and the permittivity, and pydefect 0.10.1 for the correction", "known_error": "This sort of defect wasn't checked systematically, but donors' levels deeper than 0.1 eV were 0.4 eV from measured ones on average, and anion vacancies' 0.6 eV; any level at which the 4f shell of Gd gains or loses an electron is missing, and so is any charge that needs one, and localised holes were up to 0.8 eV too deep; formation energies were 0.5 eV off for Schottky and Frenkel pairs, nearly all in halides, and a like calculation of neutral oxygen vacancies was 0.8 eV off. All those tests but the oxygen vacancies' had VASP's energies for the supercells, and not our DFT code's. The cells weren't relaxed again in our DFT code, which would usually change the energies only slightly. A capture's relaxation and emission peak are more sensitive to that."}, "notes": ["The remaining notes are on the crystal's structure and ground state.", "In a wide-gap oxide of Ti, V, Nb, Ta, Mo or W, the gap in r²SCAN is typically 0 to 15% below the measured edge of absorption, by our tests."], "caution": "Some of these results are doubtful; see the notes after them.", "structure": {"cell": {"a": 7.505, "b": 10.491, "c": 7.432}, "sites": [["Y", "4a", -0.0324, 0, 0], ["Y", "8c", 0.2328, 0.2675, 0.2579], ["Ta", "4a", 0.4982, 0, 0], ["O", "4b", 0, 0.1396, 0.25], ["O", "4b", 0, 0.433, 0.25], ["O", "4b", 0, 0.8712, 0.25], ["O", "8c", 0.1804, 0.3717, 0.5425], ["O", "8c", 0.2046, 0.3772, 0.9755]], "relaxed_in": "r²SCAN", "starting_structure": "a measured one from the Crystallography Open Database"}, "values": {"host_band_gap_eV": 5.15, "stable_charges": null, "transition_levels": [{"charges": "+3/+2", "above_valence_band_eV": null, "below_conduction_band_eV": null}, {"charges": "+2/+1", "above_valence_band_eV": null, "below_conduction_band_eV": null}, {"charges": "+1/0", "above_valence_band_eV": null, "below_conduction_band_eV": null}, {"charges": "0/-2", "above_valence_band_eV": 4.29, "below_conduction_band_eV": 0.85}], "formation_energy_with_fermi_level_at_valence_band_top_eV": {"+3": null, "+2": null, "+1": null, "0": -0.11, "-1": 4.4, "-2": 8.47}, "formation_energy_with_fermi_level_in_mid_gap_eV": -0.11, "growth_for_these_energies": {"favours_the_defect": "most", "chemical_potentials_from_elements_at_0_K_eV": {"Gd": -2.27, "Y": -2.58}, "in_equilibrium_with": ["solid Gd₃TaO₇ from the Materials Project"]}, "unpaired_electrons_outside_4f_shells": {"+3": null, "+2": 0, "+1": 1, "0": 0, "-2": 0}, "capture_of_a_carrier": {"charge_before": -2, "captures": "hole", "zero_phonon_line_eV": 4.07, "relaxation_energy_eV": 1.02, "mean_phonon_energy_meV": 53, "huang_rhys_factor": 19.1, "classical_barrier_to_nonradiative_capture_eV": 2.28, "emission_peak_if_radiative_eV": 3.05, "emission_width_at_300_K_eV": 0.62}}, "ground_state": {"method": "r²SCAN", "program": "our DFT code", "energy_above_hull_meV_per_atom": 0, "magnetic_order": "none"}, "notes_on_the_results": {"notes": ["Its formation energy is below zero at every Fermi level, so either the crystal takes up this defect in bulk, or a competing phase that would limit it isn't listed.", "Charges from +4 to −2 were calculated, in a supercell of 66 atoms whose images lie 9.8 Å apart. There, at one mean-value k-point, away from Γ, VASP relaxed 22 defect structures with PBEsol, and then, with r²SCAN, the best at each charge that the defect held. A relaxation stops, often at its first step in the second functional, once it is predicted to gain under 4 meV more in the first or 8 meV in the second, and that gain is counted. One that runs out of steps may have up to 50 meV left. The size correction (after Kumagai and Oba) uses a static permittivity of 22 to 24 by axis. Of two sites it is on the one that is lowest at a charge of 0, by 0.11 eV in PBEsol. Its other charges were started only there, and on another site its levels may differ.", "Aligned by the mean electrostatic potential, HSE06's valence-band top lies 0.73 eV below r²SCAN's, and its conduction-band bottom 0.34 eV above r²SCAN's, whose gap is 4.08 eV with the supercell's settings. These values leave out spin–orbit coupling, which narrows the ground state's gap by 0.07 eV. Unless it is said below, a deep level stays put while those edges move, so its depth changes by that edge's shift.", "The formation energies and levels are from single points in our DFT code with r²SCAN, at the same k-point, on the structures that VASP relaxed: the perfect cell's and the defect's at charges of +4, +3, +2, 0, −1 and −2. The elements' energies are our DFT code's too, as the chemical potentials are. The structures, the spins, the orbitals that decide which states count, the trapped hole's binding and the relaxation that follows a capture are VASP's. So are r²SCAN's own gap and band edges above, and the energy by which the perfect crystal traps a carrier, which therefore compares only roughly with the energies here. In our DFT code, Gd's seven 4f electrons are in the valence, with their spins parallel to any others.", "The level (0/−2) takes more than one electron at once (negative U), and there the charge −1 lies 0.22 eV higher.", "At a charge of 0, it has 6 O at 2.34 to 2.40 Å, where Y had 6 O at 2.31 to 2.38 Å. At a charge of −2, it has 8 O at 2.36 to 2.59 Å, where Y had 6 O at 2.31 to 2.38 Å, and lies 0.3 Å off the site. At a charge of +3, with one unpaired electron and 62% of the atoms' spin on two O, it has 7 O at 2.18 to 2.65 Å, where Y had 6 O at 2.31 to 2.38 Å (of which 1 O is now 2.69 Å away), and lies 0.7 Å off the site, and 2 O atoms have moved 1.4 to 1.6 Å off their sites. At a charge of +1 the defect has the localised hole. 63% of its orbital is on one O, with 14% in all on two more O nearby. The first O's 3 bonds to Y, of 2.20 to 2.37 Å, lengthen by 0.13 Å, and its bond to Gd, of 2.40 Å, lengthens by 0.13 Å.", "At a charge of −2 the defect can capture a hole from the valence-band top, which frees 4.07 eV. The atoms then move, by 3.2 amu^½ Å in mass-weighted distance, and give 1.02 eV to phonons, so the emission peaks at 3.05 eV. Of that relaxation, 0.22 eV is the correction for the cell's size, mostly for the ions' polarisation beyond it. The motion and its forces are only those within the cell. By the forces that set off that motion, the phonons' mean energy is 53 meV, and so the Huang–Rhys factor is 19. That makes the band 0.55 eV wide at half its height in the cold, and 0.62 eV at 300 K. The two states' parabolas cross 2.3 eV up, which is the classical barrier to capture without light. Any error in HSE06's gap passes into these energies. This capture is at the level (−1/−2), 4.07 eV above the valence-band top and 1.08 eV below the conduction-band bottom. That isn't among the levels above, since the state at a charge of −1 misses being stable by 0.22 eV where it comes nearest. In that state, with one unpaired electron and 72% of the atoms' spin on two Ta, it has 8 O at 2.35 to 2.58 Å, where Y had 6 O at 2.31 to 2.38 Å. Stiff modes rule the phonons' mean energy, so the Huang–Rhys factor is a lower bound. This isn't the light of a transition within Gd's own d or f shells, which wasn't calculated. The hole is taken from its band's edge, though by this method it first traps itself in this crystal, by 0.67 eV, which would lower the zero-phonon line by as much. In our tests in GaN, this method's emission peaks were 0.15 to 0.9 eV too low.", "In VASP the 4f electrons of Gd are held in the core, so any band edge, level or trapping that they would bring is left out.", "The closed shell at a charge of +2 came out unstable beside a stable open one, from whose structure it wasn't started. So a lower form or spin of it may have been missed, and its energy and levels aren't settled. A hole traps itself beside it by 0.69 eV, and in the perfect crystal by 0.67 eV, both by VASP, so the defect hardly binds it, and the energy and levels at a charge of +1 aren't counted.", "These numbers aren't settled, and are only for information. With the Fermi level at the valence-band top, the formation energy came out at −0.77 eV at a charge of +2 and −0.80 eV at +1. A localised carrier's energy is from an orbital of the distorted cell without it, and moves with its band edge from r²SCAN to HSE06.", "O₂ is taken as no richer than at 1000 K and 1 bar, and all else is at 0 K. With the Fermi level near enough to the valence-band top, or less than 0.91 eV below the conduction-band bottom, its energy is below zero, so it would form until it had pushed the Fermi level back.", "By this method, the last electron at a charge of −2 is bound hardly more deeply, if at all, than one that traps itself in the perfect crystal, which gains 0.84 eV with its self-interaction avoided. So it may belong or pass to the host, and that charge may not be stable. Its structure at a charge of +2 isn't described here, and may differ by bonds that are broken or made. An electron that might trap itself beside it wasn't sought. Only the nearest neighbours are listed, so longer bonds may be left out. In such a compound of Ta, HSE06's gap may be too wide as well as too narrow, and the levels' depths err with it. The edges' error also passes into the formation energies of charged states, and of those with a shallow or localised carrier.", "Another form of this crystal is 1 meV per atom lower, so this one may be unstable to a distortion that this supercell can't hold.", "With two or more holes, this defect may have a lower structure than the search found, since the atoms around it can then bond or move in more ways than were tried. So the values that this is likeliest to change aren't given, and the others are for the structures that were found."]}, "run_times": {"this_property": ["Our DFT code, r²SCAN single point, 8 runs: from 15 s (22 atoms, 36 k-points) to 49 s (66 atoms, 1 k-point, spin-polarised, charged cell) on 4 vCPUs, summing to 4.5 min.", "Our DFT code, HSE06 single point with band energies (22 atoms, 3×3×3 k-mesh, bands at 4 k-points): 82 s on 16 vCPUs (AMD EPYC).", "Our DFT code, r²SCAN single point with band energies (22 atoms, 64 k-points, bands at 4 k-points): 20 s on 4 vCPUs (AMD EPYC).", "Our DFT code, r²SCAN DFPT Γ-point phonons, permittivity and Born charges with their ground state (22 atoms, 36 k-points, further k-points of its own for the field's response): 81 s on 16 vCPUs (AMD EPYC).", "pydefect, finite-size charge corrections, 33 runs: 2 to 6 s each on 4 vCPUs (AMD EPYC), summing to 1.8 min.", "Its runs, timed or not, include those on the perfect crystal, and any on an element, but not those behind its hull of competing phases."]}}